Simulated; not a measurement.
{"series": "Guests put into the same voids of amorphous Ru₅₀Ta₅₀, in which only the guest changes", "guest": "Bi", "host": "amorphous Ru₅₀Ta₅₀", "what": "One extra Bi atom, put in turn into each cell's roomiest void and the roomiest that lies 4.5 Å or more from that, and the lowest way that was found out of the place in which it comes to rest. That can be the site of a host atom, which it has pushed away. These are single hops, often uphill or with neighbours moving too, and not a path across the film.", "method": "Plane-wave PAW DFT in our DFT code, in neutral cells at the host's own lattice, with a Gaussian smearing of 0.1 eV and no vibrational terms. r²SCAN relaxed the atoms to about 0.025 eV/Å, and ran climbing-image elastic bands to 0.06, at the one k-point (¼, ¼, ¼) and without the program's default test that a top has only one unstable direction. Its energies are single points with a search for lower electronic states, on a shifted 2×2×2 mesh, with a smooth cutoff centred on 510 eV, and are extrapolated to no smearing. PBEsol and RPBE have the same structures, scaled to the host's volume in that functional, with no relaxation or search of their own, so a very low barrier can come out negative. They start from r²SCAN's state, or for a foreign guest from V to Ni afresh, with a moment on it.", "search": "The learned potential PET-MAD-S 1.6 let the guest fall, up to six times, to any lower state that it found within 2 Å or behind a barrier under 0.3 eV. It then pulled it in up to 16 directions until it rested in a well 2 Å or more away, and relaxed up to six of those paths. r²SCAN ran up to four of the lowest. From r²SCAN's start, another learned potential then made bands to up to 32 points around the guest, and r²SCAN ran up to three of the lowest. Where r²SCAN met a lower start, both searches proposed again from there, for up to six rounds in all. r²SCAN's lowest band from the last start that moves the guest 1.8 Å or more is given, with any that ends in a well preferred.", "definitions": "The solution energy is the cell's with the guest, less the host's and that of an atom of the guest's element. Where the host relaxed to a lower state once the guest was taken out, that state is the reference (host_settled_by_eV). The barrier is the path's top over its start, and the top over the element is the sum of those two. Any settling of the glass along the path counts in its top and end. An element's reference is its crystal, relaxed in each functional: rhombohedral Bi. A rate is (kT/h) exp(−barrier/kT), with that prefactor assumed, for a guest that is already at the start. It ignores the hop back, and so is no rate of diffusion. Neighbours lie within 0.45 Å of the sum of the two covalent radii. Charges and volumes are Bader's, and are null where the program warned of unstable basins at or beside the guest, and for Be, whose charges proved erratic. Moments are Hirshfeld's, and in a host that is otherwise no magnet a small one on the cell alone may be an artefact. atoms_near lists those within 3.6 Å of the guest, by their x, y and z from it in Å. band is at the one k-point, and gives each image's distance of the guest from its start in Å, and its energy in eV. Of the other bands, an unfinished one was usually stopped as too high, so its top is no saddle, and one to no well ends under 0.05 eV below its top. band's_warnings are the program's own codes. estimated_change_at_a_relaxed_volume_eV comes from the pressures and the bulk modulus, and isn't included in any value.", "lab_check": "This missed its check. In 16 scored cases in glasses of metals alone, the main method's mean barrier was on average 48% from the measured activation energy of diffusion (Hahn et al., 1987; Dörner and Mehrer, 1991; Sharma et al., 1994; Faupel et al., 2003; Rigoni et al., 2024), and too low in all, where our mark was 20%. So these single hops' barriers and rates shouldn't be taken for those of long-range diffusion. Changes between guests in one glass were off by a mean of 0.18 eV, or 65% of their measured size, and 8 of the 8 over 0.3 eV had the right sign. Ag's mean barrier in CuZr was 32% over a doubtful measurement that we had set aside beforehand. No solution energy was checked.", "known_errors": "Sites differ, so in nitrides and carbides a case's mean solution energy has a standard error of about 0.24 eV (34% of its typical size), and its mean barrier one of 0.23 eV (18%). In other hosts those are 0.16 eV (26%) and 0.18 eV (16%). A missed path leaves a barrier too high, and a missed site leaves a solution energy too high and usually its barrier too low. A settling of the glass that no run exposed counts as binding, and leaves a solution energy too low. The later rounds of the search lowered the first round's top by over 0.1 eV in 161 of 791 voids. In 5% of hops the motion across the top is chiefly the host's, so the barrier of the guest's own step may differ. In 15 cases, a search twice as hard from another seed moved 90 solution energies by a mean of 0.24 eV (31% of their mean size): 22 down and 14 up by over 0.1 eV, and at worst by 2.0. It moved 88 barriers by a mean of 0.29 eV (22% of their mean size): 22 down and 24 up by over 0.1 eV, and at worst by 2.5. It moved those 15 cases' mean barriers by a mean of 0.16 eV (12% of their mean size). Going from the one k-point to the mesh moved 1309 barriers of voids and vacancies by a mean of 0.05 eV (5% of their mean size), and a 3×3×3 mesh then moved 16 voids' barriers by a mean of 0.02 eV (1% of their mean size). VASP's r²SCAN, on the same structures, differed from 23 barriers by a mean of 0.005 eV (0.5% of their mean size). The test of a top's order left 13 voids' barriers unchanged, 12 of them in metallic glasses. Three more, in trial cells of nitrides, gave no comparison, as the repeat found a lower start. No larger cell was tried.", "the_host": {"cells": "3 periodic cells with no surface, chosen from four or five for a low energy and no strong Bragg peak, though so small a cell can be partly ordered or demixed. Learned potentials quenched them from the melt (NEP89, under 1 GPa, at about 9 K/ps; PET-MAD-S 1.6 at about 60 and 70 K/ps). The learned PET-MAD-S 1.6 annealed each briefly and kept whichever of 550 or more local disturbances, swaps of unlike atoms among them, lowered it, and r²SCAN relaxed it to about zero stress. Such a glass can still settle further, and a deposited film can be more porous, less pure or crystalline.", "atoms_in_a_cell": {"Ru": 50, "Ta": 50}, "in_r²SCAN_without_spin": {"density_g_cm3": 14.5, "one_cell's_rough_bulk_modulus_GPa": 250, "states_at_the_Fermi_level_per_eV_and_atom": 0.72, "mean_Bader_charges_e": {"Ru": -1.0, "Ta": 1.0}}}, "over_the_voids": {"solution_energy_eV": {"count": 6, "mean": {"r²SCAN": 2.4, "PBEsol": 2.25, "RPBE": 2.37}, "r²SCAN's_range": [0.49, 3.43], "r²SCAN's_standard_error": 0.44, "methods'_agreement_beyond_0.05_eV": {"on_each_member's_sign": {"agree": 6, "disagree": 0}, "on_each_pair's_order": {"agree": 15, "disagree": 0}}}, "barrier_eV": {"count": 6, "mean": {"r²SCAN": 1.04, "PBEsol": 1.0, "RPBE": 0.96}, "r²SCAN's_range": [0.46, 2.26], "r²SCAN's_standard_error": 0.27, "methods'_agreement_beyond_0.05_eV": {"on_each_member's_sign": {"agree": 6, "disagree": 0}, "on_each_pair's_order": {"agree": 13, "disagree": 0, "too_close_to_tell": 2}}}, "top_over_the_element_eV": {"count": 6, "mean": {"r²SCAN": 3.43, "PBEsol": 3.25, "RPBE": 3.34}, "r²SCAN's_range": [2.75, 4.02], "r²SCAN's_standard_error": 0.19, "methods'_agreement_beyond_0.05_eV": {"on_each_member's_sign": {"agree": 6, "disagree": 0}, "on_each_pair's_order": {"agree": 14, "disagree": 0, "too_close_to_tell": 1}}}}, "voids": [{"cell": 1, "solution_energy_eV": {"r²SCAN": 1.92, "PBEsol": 1.74, "RPBE": 1.92}, "barrier_eV": {"r²SCAN": 1.21, "PBEsol": 1.08, "RPBE": 1.01}, "top_over_the_element_eV": {"r²SCAN": 3.12, "PBEsol": 2.82, "RPBE": 2.93}, "end_over_start_eV": {"PBEsol": 0.48, "RPBE": 0.54}, "barrier_in_VASP_on_the_same_structures_eV": {"r²SCAN": 1.2}, "log10_of_the_hop's_rate_per_s": {"100 °C": {"r²SCAN": -3.4, "PBEsol": -1.6, "RPBE": -0.7, "spread": 2.7}, "400 °C": {"r²SCAN": 4.1, "PBEsol": 5.1, "RPBE": 5.6, "spread": 1.5}}, "in_r²SCAN": {"start's_distance_from_the_void_Å": 1.1, "at_the_start": {"neighbours": {"Ru": {"count": 7, "shortest_Å": 2.66, "mean_Å": 2.9}, "Ta": {"count": 5, "shortest_Å": 2.77, "mean_Å": 3.0}}, "charge_e": -0.17, "volume_Å³": 20.4, "moment_μB": 0.0}, "host_atoms_displaced_over_1_Å_at_the_start": {"Ru": 1, "Ta": 1}, "rise_in_the_cell's_pressure_on_insertion_GPa": 3.87, "estimated_change_at_a_relaxed_volume_eV": {"solution_energy": -0.29, "barrier": -0.15}, "at_the_top": {"neighbours": {"Ru": {"count": 4, "shortest_Å": 2.79, "mean_Å": 2.81}, "Ta": {"count": 7, "shortest_Å": 2.92, "mean_Å": 3.21}}, "charge_e": -0.13, "volume_Å³": 23.1, "moment_μB": 0.0, "atoms_near": "Ru 0.79 -1.13 -2.42; Ru -1.30 0.77 -2.35; Ru -0.83 -2.39 1.22; Ru 0.64 1.27 2.46; Ta 1.24 -1.27 2.32; Ta 1.26 1.89 -1.92; Ta -2.33 2.03 -0.18; Ta -1.76 -0.39 2.65; Ta 1.04 -3.03 -0.51; Ta 2.11 2.63 0.69; Ru 3.13 -1.53 0.37; Ta -3.29 -1.37 0.39"}, "moving_most_across_the_top": "Ru, 2.8 Å from the guest", "at_the_end": {"neighbours": {"Ru": {"count": 5, "shortest_Å": 2.77, "mean_Å": 2.93}, "Ta": {"count": 7, "shortest_Å": 2.92, "mean_Å": 3.0}}, "charge_e": -0.36, "volume_Å³": 21.9, "moment_μB": 0.0}, "jump_Å": 2.24, "neighbours_left_behind": 5, "other_atoms_that_moved_over_1_Å": ["Ru 2.7", "Ru 1.7", "Ta 1.4", "Ru 1.3"], "band": [[0.0, 0.0], [0.1, 0.12], [0.5, 0.46], [0.9, 0.81], [1.1, 1.01], [1.2, 1.1], [1.4, 1.23], [1.6, 1.02], [1.9, 0.84], [2.0, 0.77], [2.2, 0.72]], "other_bands'_tops_eV": ["2.18", "1.88 (unfinished)", "1.91 (unfinished)", "2.80 (unfinished)", "4.24 (unfinished)"], "moved_with_spin": false, "rise_in_the_cell's_pressure_from_start_to_top_GPa": 0.87}}, {"cell": 1, "solution_energy_eV": {"r²SCAN": 3.08, "PBEsol": 2.9, "RPBE": 2.99}, "barrier_eV": {"r²SCAN": 0.78, "PBEsol": 0.76, "RPBE": 0.77}, "top_over_the_element_eV": {"r²SCAN": 3.85, "PBEsol": 3.65, "RPBE": 3.75}, "end_over_start_eV": {"r²SCAN": -1.01, "PBEsol": -1.18, "RPBE": -0.92}, "log10_of_the_hop's_rate_per_s": {"100 °C": {"r²SCAN": 2.4, "PBEsol": 2.6, "RPBE": 2.5, "spread": 0.2}, "400 °C": {"r²SCAN": 7.3, "PBEsol": 7.5, "RPBE": 7.4, "spread": 0.2}}, "in_r²SCAN": {"start's_distance_from_the_void_Å": 1.4, "at_the_start": {"neighbours": {"Ru": {"count": 6, "shortest_Å": 2.66, "mean_Å": 3.02}, "Ta": {"count": 7, "shortest_Å": 2.65, "mean_Å": 3.06}}, "charge_e": -0.31, "volume_Å³": 21.0, "moment_μB": 0.0, "atoms_near": "Ta 2.35 -1.22 0.05; Ru -1.01 2.46 0.04; Ta -2.65 0.09 0.43; Ru -0.84 -0.69 2.51; Ru -0.78 -1.25 -2.45; Ta 0.79 0.84 -2.74; Ta 1.89 2.30 -0.04; Ru 2.10 -0.23 2.46; Ta 0.26 1.80 2.75; Ru 0.78 -2.84 1.52; Ru -1.96 -2.69 0.15; Ta 0.20 -3.19 -1.05; Ta -2.25 1.45 -2.19"}, "host_atoms_displaced_over_1_Å_at_the_start": {"Ru": 2, "Ta": 2}, "rise_in_the_cell's_pressure_on_insertion_GPa": 4.17, "estimated_change_at_a_relaxed_volume_eV": {"solution_energy": -0.34, "barrier": -0.03}, "at_the_top": {"neighbours": {"Ru": {"count": 6, "shortest_Å": 2.61, "mean_Å": 2.9}, "Ta": {"count": 6, "shortest_Å": 2.87, "mean_Å": 3.08}}, "charge_e": -0.19, "volume_Å³": 21.2, "moment_μB": 0.0, "atoms_near": "Ru -1.35 -2.15 -0.60; Ru -1.44 1.41 1.88; Ru 2.12 1.82 -0.62; Ta 1.39 1.65 1.90; Ru -0.74 2.61 -1.08; Ta 1.21 -1.67 2.13; Ta 0.68 0.99 -2.73; Ta -2.89 0.71 -0.40; Ru 1.52 -2.56 -0.60; Ta 2.99 -0.57 0.22; Ru -1.71 0.22 -2.73; Ru 2.45 -0.48 -2.31; Ta 0.09 -2.01 -2.98"}, "moving_most_across_the_top": "Ta, 4.8 Å from the guest", "at_the_end": {"neighbours": {"Ru": {"count": 7, "shortest_Å": 2.67, "mean_Å": 2.8}, "Ta": {"count": 6, "shortest_Å": 2.94, "mean_Å": 3.04}}, "charge_e": -0.06, "volume_Å³": 19.0, "moment_μB": 0.0}, "jump_Å": 2.56, "neighbours_left_behind": 7, "other_atoms_that_moved_over_1_Å": ["Ta 2.5", "Ta 1.7", "Ta 1.4", "Ru 1.3", "Ru 1.2", "Ru 1.2"], "band": [[0.0, 0.0], [0.3, 0.05], [0.8, 0.27], [1.5, 0.54], [1.9, 0.55], [2.0], [2.2, 0.39], [2.4, -0.1], [2.5, -0.46], [2.6, -0.91], [2.6, -1.03]], "other_bands'_tops_eV": ["0.98 (unfinished)", "1.53 (unfinished)", "3.13 (unfinished)"], "moved_with_spin": false, "rise_in_the_cell's_pressure_from_start_to_top_GPa": 0.18}}, {"cell": 2, "took_the_site_of_a_host_atom": "Ta", "solution_energy_eV": {"r²SCAN": 0.49, "PBEsol": 0.4, "RPBE": 0.63}, "barrier_eV": {"r²SCAN": 2.26, "PBEsol": 2.15, "RPBE": 2.02}, "top_over_the_element_eV": {"r²SCAN": 2.75, "PBEsol": 2.55, "RPBE": 2.65}, "end_over_start_eV": {"r²SCAN": 2.15, "PBEsol": 2.07, "RPBE": 1.94}, "log10_of_the_hop's_rate_per_s": {"100 °C": {"r²SCAN": -17.6, "PBEsol": -16.1, "RPBE": -14.4, "spread": 3.2}, "400 °C": {"r²SCAN": -3.7, "PBEsol": -2.9, "RPBE": -2.0, "spread": 1.7}}, "in_r²SCAN": {"start's_distance_from_the_void_Å": 2.0, "at_the_start": {"neighbours": {"Ru": {"count": 6, "shortest_Å": 2.72, "mean_Å": 2.98}, "Ta": {"count": 7, "shortest_Å": 2.92, "mean_Å": 3.13}}, "charge_e": -0.17, "volume_Å³": 21.8, "moment_μB": 0.0, "atoms_near": "Ru -1.36 0.99 2.14; Ru 2.44 -1.28 0.05; Ta -2.90 -0.07 0.29; Ru -0.64 1.18 -2.59; Ta 0.92 -0.86 -2.64; Ru 0.84 2.56 1.28; Ta 2.50 1.40 -0.93; Ru -1.66 -1.59 -2.14; Ta -0.88 -1.62 2.59; Ta 0.31 -3.17 -0.36; Ta 1.49 0.45 2.93; Ta 0.24 3.14 -1.17; Ru -2.10 -2.62 0.42"}, "host_atoms_displaced_over_1_Å_at_the_start": {"Ru": 1, "Ta": 2}, "rise_in_the_cell's_pressure_on_insertion_GPa": 3.6, "estimated_change_at_a_relaxed_volume_eV": {"solution_energy": -0.28, "barrier": -0.19}, "at_the_top": {"neighbours": {"Ru": {"count": 5, "shortest_Å": 2.59, "mean_Å": 3.02}, "Ta": {"count": 6, "shortest_Å": 2.7, "mean_Å": 3.11}}, "charge_e": -0.17, "volume_Å³": 23.2, "moment_μB": 0.0, "atoms_near": "Ru 1.85 1.80 0.21; Ta -2.13 -1.14 -1.20; Ru -0.63 2.79 0.00; Ta 0.02 -2.57 1.35; Ta 2.34 -0.42 1.73; Ru -1.60 1.41 -2.20; Ru -0.76 -0.31 3.10; Ta 1.05 2.13 -2.28; Ru 0.73 1.80 2.76; Ta -1.76 1.91 2.19; Ta -2.56 -1.43 1.84"}, "moving_most_across_the_top": "the guest", "at_the_end": {"neighbours": {"Ru": {"count": 5, "shortest_Å": 2.71, "mean_Å": 2.89}, "Ta": {"count": 5, "shortest_Å": 2.78, "mean_Å": 2.95}}, "charge_e": -0.32, "volume_Å³": 22.8, "moment_μB": 0.0}, "jump_Å": 2.34, "neighbours_left_behind": 8, "other_atoms_that_moved_over_1_Å": ["Ru 2.3", "Ta 1.3", "Ta 1.2", "Ru 1.0"], "band": [[0.0, 0.0], [0.1, 0.11], [0.1, 0.47], [0.2, 1.23], [0.1, 1.75], [0.2, 1.41], [0.5, 1.5], [0.8, 1.78], [1.7, 2.27], [2.2, 2.19], [2.3, 2.02]], "proposed_paths_that_gave_no_band": 1, "moved_with_spin": false, "rise_in_the_cell's_pressure_from_start_to_top_GPa": 1.1}}, {"cell": 2, "doubts": ["Some of these results are doubtful; see the notes after them."], "solution_energy_eV": {"r²SCAN": 2.99, "PBEsol": 2.8, "RPBE": 2.91}, "barrier_eV": {"r²SCAN": 0.46, "PBEsol": 0.48, "RPBE": 0.49}, "top_over_the_element_eV": {"r²SCAN": 3.45, "PBEsol": 3.29, "RPBE": 3.4}, "end_over_start_eV": {"r²SCAN": -0.08, "PBEsol": -0.04, "RPBE": -0.06}, "log10_of_the_hop's_rate_per_s": {"100 °C": {"r²SCAN": 6.6, "PBEsol": 6.4, "RPBE": 6.3, "spread": 0.3}, "400 °C": {"r²SCAN": 9.7, "PBEsol": 9.5, "RPBE": 9.5, "spread": 0.2}}, "in_r²SCAN": {"start's_distance_from_the_void_Å": 1.2, "at_the_start": {"neighbours": {"Ru": {"count": 6, "shortest_Å": 2.68, "mean_Å": 2.95}, "Ta": {"count": 7, "shortest_Å": 2.77, "mean_Å": 3.05}}, "charge_e": -0.28, "volume_Å³": 20.7, "moment_μB": 0.0, "atoms_near": "Ru 2.23 -0.08 1.47; Ru 0.04 -2.51 -1.02; Ru 0.06 2.14 -1.68; Ta -2.36 0.31 -1.41; Ta -0.74 -1.93 1.91; Ta 1.17 2.44 0.93; Ru -1.91 2.22 0.63; Ta 2.47 1.12 -1.52; Ta 0.31 -0.62 -3.08; Ta -1.38 0.58 2.84; Ru -2.60 -1.99 0.03; Ru 2.69 -1.37 -1.35; Ta 2.07 -2.60 0.68"}, "host_atoms_displaced_over_1_Å_at_the_start": {"Ru": 1, "Ta": 1}, "rise_in_the_cell's_pressure_on_insertion_GPa": 4.1, "estimated_change_at_a_relaxed_volume_eV": {"solution_energy": -0.36, "barrier": 0.0}, "at_the_top": {"neighbours": {"Ru": {"count": 5, "shortest_Å": 2.61, "mean_Å": 2.79}, "Ta": {"count": 6, "shortest_Å": 2.75, "mean_Å": 2.94}}, "charge_e": -0.4, "volume_Å³": 20.1, "moment_μB": 0.0, "atoms_near": "Ru -0.61 2.16 -1.33; Ru 1.62 -0.49 2.04; Ru 2.24 -1.20 -0.80; Ru -0.66 -2.56 -0.63; Ta -1.30 -1.39 1.98; Ta 0.49 2.37 1.42; Ta -2.80 0.03 -0.73; Ta -0.40 -0.78 -2.76; Ta 1.98 1.58 -1.49; Ru -2.46 1.94 1.08; Ta 1.29 -2.93 0.97"}, "moving_most_across_the_top": "Ta, 2.7 Å from the guest", "at_the_end": {"neighbours": {"Ru": {"count": 6, "shortest_Å": 2.64, "mean_Å": 2.88}, "Ta": {"count": 6, "shortest_Å": 2.81, "mean_Å": 3.06}}, "charge_e": -0.08, "volume_Å³": 20.3, "moment_μB": 0.0}, "jump_Å": 1.9, "neighbours_left_behind": 4, "other_atoms_that_moved_over_1_Å": ["Ta 1.6", "Ta 1.2", "Ru 1.1", "Ru 1.0"], "band": [[0.0, 0.0], [0.4, 0.18], [0.8, 0.47], [1.2, 0.36], [1.6, 0.11], [2.1, -0.78], [2.1, -0.43], [2.0, -0.43], [1.9, -0.12]], "band's_warnings": ["neb_end_point"], "other_bands'_tops_eV": ["1.13 (unfinished)", "2.03 (unfinished)", "3.10 (unfinished)"], "moved_with_spin": false, "rise_in_the_cell's_pressure_from_start_to_top_GPa": -0.01}, "notes_on_the_results": {"doubts": ["Between its ends the band dips 0.7 eV below both, so the barrier isn't that of leaving the lowest state on the way."]}}, {"cell": 3, "took_the_site_of_a_host_atom": "Ta", "solution_energy_eV": {"r²SCAN": 3.43, "PBEsol": 3.37, "RPBE": 3.41}, "barrier_eV": {"r²SCAN": 0.59, "PBEsol": 0.52, "RPBE": 0.52}, "top_over_the_element_eV": {"r²SCAN": 4.02, "PBEsol": 3.89, "RPBE": 3.93}, "end_over_start_eV": {"r²SCAN": -1.46, "PBEsol": -1.5, "RPBE": -1.41}, "log10_of_the_hop's_rate_per_s": {"100 °C": {"r²SCAN": 5.0, "PBEsol": 5.8, "RPBE": 5.9, "spread": 0.9}, "400 °C": {"r²SCAN": 8.8, "PBEsol": 9.2, "RPBE": 9.3, "spread": 0.5}}, "in_r²SCAN": {"start's_distance_from_the_void_Å": 1.6, "at_the_start": {"neighbours": {"Ru": {"count": 5, "shortest_Å": 2.6, "mean_Å": 2.96}, "Ta": {"count": 6, "shortest_Å": 2.65, "mean_Å": 2.93}}, "charge_e": -0.5, "volume_Å³": 21.7, "moment_μB": 0.0, "atoms_near": "Ru 0.65 -2.49 -0.41; Ru 0.32 -0.34 -2.60; Ta -1.96 1.12 1.38; Ta 1.84 -0.73 2.03; Ta -1.54 1.34 -2.03; Ta 2.69 -0.20 -1.10; Ta 1.09 2.36 1.31; Ru -0.47 -1.42 2.73; Ru -0.51 3.13 -0.51; Ru -2.13 -2.25 0.93; Ta -1.87 -2.16 -1.83"}, "host_atoms_displaced_over_1_Å_at_the_start": {"Ta": 1}, "rise_in_the_cell's_pressure_on_insertion_GPa": 4.27, "estimated_change_at_a_relaxed_volume_eV": {"solution_energy": -0.36, "barrier": -0.03}, "at_the_top": {"neighbours": {"Ru": {"count": 3, "shortest_Å": 2.63, "mean_Å": 2.82}, "Ta": {"count": 7, "shortest_Å": 2.63, "mean_Å": 2.82}}, "charge_e": -0.71, "volume_Å³": 21.0, "moment_μB": 0.0, "atoms_near": "Ta 2.06 -1.45 -0.76; Ru -0.82 -1.47 -2.02; Ru -1.53 2.21 0.03; Ta 0.04 1.60 2.17; Ta -2.20 -0.49 1.55; Ta 0.60 1.80 -2.12; Ta 0.67 -1.48 2.42; Ta -2.56 0.32 -1.42; Ta 2.75 1.00 0.63; Ru -0.35 -3.13 0.27; Ru 1.14 3.21 0.18"}, "moving_most_across_the_top": "Ta, 2.8 Å from the guest", "at_the_end": {"neighbours": {"Ru": {"count": 5, "shortest_Å": 2.73, "mean_Å": 2.91}, "Ta": {"count": 7, "shortest_Å": 2.75, "mean_Å": 2.99}}, "charge_e": -0.37, "volume_Å³": 21.0, "moment_μB": 0.0}, "jump_Å": 3.49, "neighbours_left_behind": 7, "other_atoms_that_moved_over_1_Å": ["Ta 2.4", "Ru 2.2", "Ta 1.9", "Ru 1.8", "Ta 1.3"], "band": [[0.0, 0.0], [0.7, 0.16], [1.1, 0.28], [1.5, 0.52], [1.9, -0.01], [2.3, 0.02], [3.0, -0.15], [3.7, -0.8], [3.6, -1.05], [3.5, -1.36], [3.5, -1.54]], "other_bands'_tops_eV": ["0.95 (unfinished)", "0.98 (unfinished)", "1.25 (unfinished)", "2.11 (unfinished)"], "moved_with_spin": false, "rise_in_the_cell's_pressure_from_start_to_top_GPa": 0.17}}, {"cell": 3, "solution_energy_eV": {"r²SCAN": 2.47, "PBEsol": 2.28, "RPBE": 2.37}, "barrier_eV": {"r²SCAN": 0.93, "PBEsol": 1.01, "RPBE": 0.98}, "top_over_the_element_eV": {"r²SCAN": 3.4, "PBEsol": 3.29, "RPBE": 3.35}, "end_over_start_eV": {"r²SCAN": 0.8, "PBEsol": 0.75, "RPBE": 0.8}, "log10_of_the_hop's_rate_per_s": {"100 °C": {"r²SCAN": 0.3, "PBEsol": -0.7, "RPBE": -0.4, "spread": 1.0}, "400 °C": {"r²SCAN": 6.2, "PBEsol": 5.6, "RPBE": 5.8, "spread": 0.6}}, "in_r²SCAN": {"start's_distance_from_the_void_Å": 0.4, "at_the_start": {"neighbours": {"Ru": {"count": 5, "shortest_Å": 2.62, "mean_Å": 2.75}, "Ta": {"count": 7, "shortest_Å": 2.67, "mean_Å": 3.25}}, "charge_e": -0.12, "volume_Å³": 20.6, "moment_μB": 0.0, "atoms_near": "Ru 1.54 -1.87 0.99; Ru 2.26 0.31 -1.31; Ta -0.53 2.57 0.50; Ru -2.40 -0.35 -1.19; Ta -0.98 -2.60 -0.27; Ru -1.43 0.65 2.31; Ru 0.28 1.77 -2.45; Ta 2.44 1.44 1.37; Ta 0.42 -0.72 3.21; Ta 1.23 -0.97 -3.23"}, "host_atoms_displaced_over_1_Å_at_the_start": {"Ru": 1}, "rise_in_the_cell's_pressure_on_insertion_GPa": 4.06, "estimated_change_at_a_relaxed_volume_eV": {"solution_energy": -0.33, "barrier": -0.04}, "at_the_top": {"neighbours": {"Ru": {"count": 5, "shortest_Å": 2.51, "mean_Å": 2.77}, "Ta": {"count": 6, "shortest_Å": 2.67, "mean_Å": 2.95}}, "charge_e": -0.27, "volume_Å³": 20.3, "moment_μB": 0.0, "atoms_near": "Ru 1.01 1.82 1.41; Ta -2.38 -0.49 -1.12; Ru -0.15 0.48 -2.63; Ru 0.57 -2.51 0.86; Ta 0.87 -1.89 -1.87; Ta -0.92 -0.93 2.60; Ru -1.67 2.33 -0.66; Ta 1.75 -0.34 2.36; Ru 2.83 -0.99 -0.04; Ta 1.01 2.65 -1.11; Ta -2.37 1.45 1.81"}, "moving_most_across_the_top": "Ru, 2.5 Å from the guest", "at_the_end": {"neighbours": {"Ru": {"count": 5, "shortest_Å": 2.53, "mean_Å": 2.9}, "Ta": {"count": 6, "shortest_Å": 2.67, "mean_Å": 2.94}}, "charge_e": -0.28, "volume_Å³": 21.0, "moment_μB": 0.0}, "jump_Å": 2.26, "neighbours_left_behind": 5, "other_atoms_that_moved_over_1_Å": ["Ru 2.0"], "band": [[0.0, 0.0], [0.3, 0.25], [0.6, 0.5], [0.8, 0.7], [1.3, 0.85], [1.9], [2.3, 0.85]], "other_bands'_tops_eV": ["1.07", "1.43 (unfinished)", "1.54 (unfinished)", "1.79 (unfinished)", "1.87 (unfinished)"], "moved_with_spin": false, "rise_in_the_cell's_pressure_from_start_to_top_GPa": 0.24}}], "run_times": ["a search for paths on the learned potential PET-MAD-S 1.6 (101 atoms): 2,131 s on 16 vCPUs (Intel Xeon).", "r²SCAN relaxations and elastic bands in our DFT code, for a guest in a void, 11 runs (101 atoms): 70 to 151 s each on one H100.", "searches for saddles and their ends with a learned potential, and not DFT, 6 runs (101 atoms): 49 to 158 s each on one shared H100.", "searches for lower electronic states, and single points in r²SCAN, PBEsol and RPBE, in our DFT code, 6 runs (101 atoms): 159 to 208 s each on one H100.", "r²SCAN relaxation of an element's crystal in our DFT code (2 atoms): 18 s on 8 vCPUs (AMD EPYC).", "PBEsol relaxation of an element's crystal in our DFT code (2 atoms): 12 s on 8 vCPUs (AMD EPYC).", "RPBE relaxation of an element's crystal in our DFT code (2 atoms): 13 s on 8 vCPUs (AMD EPYC).", "searches for lower electronic states, and single points in r²SCAN, PBEsol and RPBE, in our DFT code, 3 runs (100 atoms): 46 to 56 s each on one H200."]}